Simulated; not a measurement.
{"formula": "Cs2RbVBr6", "space_group": "Fm-3m", "property": "refractive index and optical absorption", "method": {"name": "r²SCAN+U+rVV10 by independent particles, moved to HSE06's gap, without excitons, local fields, phonons or spin–orbit coupling", "program": "dft", "known_error": "We have no test on magnets, and in our tests on 54 other crystals with direct gaps over 1.2 eV, it missed the refractive index measured below the gap by 3% on average."}, "notes": ["In a magnet one shift for all transitions is crude, and those within an ion's own shell, which colour many such crystals, are missing. Its magnetic order, with its orbitals, has less symmetry than the given structure, and so adds to any difference between polarisations. Domains, or warmth, would average that part out.", "The onsets share the error of HSE06's gap. In our tests on 44 magnetic insulators of 3d metals, HSE06 missed the measured gap, mostly an edge of absorption, by 0.7 eV on average, and was usually too wide.", "The remaining notes are on the crystal's structure and ground state.", "In our tests on five chlorides and bromides, the gap in r²SCAN with a U was up to 1.5 eV too narrow.", "r²SCAN+U+rVV10 can choose the wrong magnetic order, or give one to a crystal that really has none."], "caution": "Some of these results are doubtful; see the notes after them.", "structure": {"cell": {"a": 11.399}, "sites": [["Cs", "8c", 0.25, 0.25, 0.25], ["Rb", "4a", 0, 0, 0], ["V", "4b", 0.5, 0.5, 0.5], ["Br", "24e", 0.2772, 0, 0]], "relaxed_in": "r²SCAN+U+rVV10 (U = 1 eV on V)", "starting_structure": "a calculated one from the Alexandria database"}, "values": {"refractive_index_at_long_wavelengths": 1.75, "electronic_permittivity": 3.07, "refractive_index_at_589_nm": 1.8, "abbe_number": 21, "onset_of_direct_absorption_at_1_per_μm_eV": 2.97, "onset_above_band_gap_eV": 0.1, "onset_of_direct_absorption_at_10_per_μm_eV": 3.7, "direct_absorption_at_589_nm_per_μm": 0, "efficiency_of_an_ideal_solar_cell_0.5_μm_thick_by_direct_absorption_percent": 2.9}, "ground_state": {"method": "r²SCAN+U+rVV10", "program": "dft", "energy_above_hull_meV_per_atom": 39, "magnetic_order": "ferromagnetic", "kind_of_order_is_decided_in_this_method": false}, "notes_on_the_results": {"notes": ["Every transition is moved up by 1.31 eV, which makes the least direct gap 2.92 eV, as in HSE06. The band gap in HSE06 is 2.87 eV, and without phonons nothing is absorbed between the two.", "The transition across r²SCAN+U+rVV10's least direct gap, at X, is forbidden or nearly so: its Kane energy 2|p|²/m is under 0.01 eV. The first transition at that point whose mean Kane energy is 1 eV or more lies 1.98 eV higher.", "The polarisations' onsets lie close together: their spread, from where one reaches 1 per μm to where all do, is 0.02 eV.", "Up to 10 eV, the mean ε₂, smoothed by 0.1 eV, has 5 peaks, of which the lowest in energy and the most prominent are 0.71 at 3.8 eV, 2.5 at 5.2 eV, 2.5 at 6.1 eV and 4.0 at 8.7 eV.", "Sunlight (AM1.5G) offers 2.6 mA/cm² above the band gap of 2.87 eV, of which a film 500 nm thick on a mirror, with no reflection at its front, absorbs 1.2 by direct transitions. With only the radiative loss of a perfect absorber with that gap, a film's efficiency would be 2.9%.", "The order of its spins splits polarisations that the given structure makes alike, so the spread of the onsets is unsure, and the birefringence may owe something to that order.", "The remaining notes are on the crystal's structure and ground state.", "The magnetic order is undecided, since the lowest states are too close to rank with confidence. The spins lie 8.1 Å or more apart and hardly couple, so they would be paramagnetic at all but the lowest temperatures.", "The gap depends on the order: in r²SCAN+U+rVV10 and on the same k-points, another state, with opposed spins and no net moment, has a gap that is 0.09 eV wider."]}, "run_times": {"this_property": ["HSE06 single point with band energies (10 atoms, 3×3×3 k-mesh, bands at 3 k-points, spin-polarised): 28 s on 16 vCPUs (Intel Xeon).", "r²SCAN+U+rVV10 single point with independent-particle optics (10 atoms, 128 k-points, 110 bands, k·p interpolation between the k-points, spin-polarised): 36 s on 16 vCPUs (Intel Xeon).", "r²SCAN+U+rVV10 single point with independent-particle optics (10 atoms, 128 k-points, 1 k-point for the optics, 27 empty bands, spin-polarised): 35 s on 16 vCPUs (Intel Xeon).", "Together these used 26 vCPU-minutes."]}}